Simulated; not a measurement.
{"formula": "K2Cu2MgSe4", "space_group": "C2/m", "property": "plasma frequency and Fermi velocity", "method": {"name": "r²SCAN", "program": "The DFT code and BoltzTraP2 26.3.1", "known_error": "In our tests on 28 metals, its plasma frequencies missed the measured ones by 13% in the median and were mostly too high, most of all in the magnets Fe and FeSn, at 1.7 and 2.6 times the measured."}, "notes": ["BoltzTraP2 interpolated the bands from 770 irreducible k-points. The sums over the Fermi surface are at 300 K, without spin–orbit coupling. The plasma frequency is Drude's, unscreened. All electrons are taken to have one mean free path λ, which isn't calculated. Correlations that make electrons heavier are left out."], "values": {"plasma_frequency_eV": 2.29, "rms_fermi_velocity_1e5_m_per_s": 2.72, "resistivity_times_mean_free_path_1e-16_ohm_m2": 27.2, "lowest_plasma_frequency_eV": 1.04, "highest_plasma_frequency_eV": 3.14, "resistivity_times_mean_free_path_along_best_axis_1e-16_ohm_m2": 15.5, "resistivity_times_mean_free_path_along_worst_axis_1e-16_ohm_m2": 99.2}, "structure": {"cell": {"a": 14.991, "b": 3.827, "c": 7.827, "beta": 108.79}, "sites": [["K", "4i", 0.126, 0, 0.5453], ["Cu", "4i", 0.3194, 0, 0.0175], ["Mg", "2a", 0, 0, 0], ["Se", "4i", 0.2039, 0, 0.1808], ["Se", "4i", 0.477, 0, 0.2242]], "relaxed_in": "r²SCAN", "starting_structure": "a calculated one from the Alexandria database"}, "ground_state": {"method": "r²SCAN", "program": "dft", "energy_above_hull_meV_per_atom": 64, "magnetic_order": "none"}, "notes_on_the_results": {"notes": ["The plasma frequency is 3.14 eV along b, 2.20 at 2° from a and 1.04 at 2° from the normal to the ab plane, with a root mean square of 2.29. On their own k-mesh, these sums have 0.64 states per eV and atom at the Fermi level.", "The resistivity times λ is 15.5 × 10⁻¹⁶ Ω m² along b, 28.1 along a and 99.2 normal to the ab plane, with a harmonic mean of 27.2."]}, "run_times": {"this_property": ["r²SCAN single point with band energies, 5 runs (9 atoms, 200 k-points): from 13 s (bands at 121 k-points) to 28 s (bands at 770 k-points) on 16 vCPUs (Intel Xeon), summing to 1.7 min.", "BoltzTraP2, band interpolation and Boltzmann transport, 3 runs (9 atoms, 6 bands): from 5 s (121 irreducible k-points) to 5 s (770 irreducible k-points) on 4 vCPUs (AMD EPYC), summing to 15 s.", "Together these used 28 vCPU-minutes."]}}